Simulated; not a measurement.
{"formula": "Li4GeO4", "space_group": "Cmcm", "property": "large polarons", "method": {"name": "r²SCAN, by Fröhlich's model and Feynman's solution of it, from the band masses, the Born charges and the vibrations at Γ", "program": "dft", "known_error": "In our tests on six simple semiconductors and halides, the electrons' coupling lay within 20% of the value that follows from measurements in five (listed by Devreese, arXiv:cond-mat/0004497) and was half of it in CuCl (whose measured phonon we took from memory), and holes, edges of d or f bands and compounds of Pb, Bi or Po weren't tested."}, "notes": ["Masses are in electron masses, at the polar phonons' energy from each band edge, and α is the Fröhlich coupling. The model leaves out short-range forces, which can trap a carrier whatever its α.", "Here k is in the reciprocal vectors of the cell that is given.", "The remaining notes are on the crystal's structure and ground state.", "The gap in r²SCAN is typically 20 to 30% too narrow, by our tests."], "caution": "The crystal's structure or ground state is in some doubt; see the notes after the results.", "structure": {"cell": {"a": 7.754, "b": 7.307, "c": 6.038}, "sites": [["Li", "8e", 0.1612, 0, 0], ["Li", "8g", 0.1474, 0.2721, 0.25], ["Ge", "4c", 0, 0.6601, 0.25], ["O", "8f", 0, 0.2042, 0.5067], ["O", "8g", 0.1951, 0.5366, 0.25]], "relaxed_in": "r²SCAN", "starting_structure": "a measured one from the Crystallography Open Database"}, "values": {"electron_frohlich_coupling": 2.05, "electron_polaron_binding_meV": 179, "electron_polaron_mass_m_e": 0.89, "hole_frohlich_coupling": 4.99, "hole_polaron_binding_meV": 455, "hole_polaron_mass_m_e": null, "mean_longitudinal_polar_phonon_meV": 85}, "ground_state": {"method": "r²SCAN", "program": "dft", "energy_above_hull_meV_per_atom": 0, "magnetic_order": "none"}, "notes_on_the_results": {"notes": ["ε∞ is 2.80 and ε₀ is 6.81, and 1/ε∞ − 1/ε₀, as a mean over directions, is 0.210. The longitudinal polar modes that screen most lie between 63 and 104 meV.", "Electrons, at Γ: the conductivity mass is 0.60, and α uses ⟨√m⟩² = 0.59. Summed over the polar modes, α is 2.05, and with a mean phonon of 85 meV the length √(ħ/2mω) is 8.7 Å. The polaron is bound by 179 meV, and its mass is 0.89.", "Holes, at Γ: the conductivity mass is 3.6, and α uses ⟨√m⟩² = 3.4, over 2 bands. Summed over the polar modes, α is 4.99, and with a mean phonon of 85 meV the length √(ħ/2mω) is 3.6 Å. The polaron is bound by 455 meV, and its mass is 19. With the band's anisotropy, the coupling adds to the polaron's mass, to first order, as α = 6.33 would in a round band. The bands' mixing, which is left out, would make the polaron heavier. By direction and band, the masses run from about 0.83 to 7.4 or more, so one mass stands for them only roughly. The polaron's mass counts as no value, since at so strong a coupling it rises steeply with any error in α, and the carrier may trap itself. Many carriers would lie further from the edge than the band was followed, so the conductivity mass and the polaron's mass are rough. Another valley at the zone-boundary point k = (0.5, 0.5, 0), 0.06 eV further from the gap, is left out.", "Each band within 0.12 eV of an edge is calculated out to 0.4 Å⁻¹ from it, and interpolated smoothly between the calculated directions. The conductivity mass is from the carriers' mean squared speed in those bands, by Boltzmann's weights. Their kT is set to two fifths of the phonons' energy, so that a parabolic band's current would be carried at that energy.", "For the coupling and the range of masses, a band is taken as a parabola in each direction, which understates α and the polaron's mass where it flattens further out. Where it doesn't reach the phonons' energy, the parabola is fitted where it comes nearest to that, and is rough. In the coupling, a split-off band counts by its Boltzmann factor at 300 K, or is left out if it's over 0.04 eV away and flat in some direction. A polaron's mass is the conductivity mass times the factor that Feynman's whole solution gives for the ellipsoid that best fits its band.", "The remaining notes are on the crystal's structure and ground state.", "Learned potentials relaxed some other structures of this formula and put them higher, and DFT didn't calculate them, so one may still be lower."]}, "run_times": {"this_property": ["r²SCAN DFPT Γ-point phonons, permittivity and Born charges with their ground state (18 atoms, 60 k-points, further k-points of its own for the field's response): 24 s on 16 vCPUs (AMD EPYC).", "r²SCAN single point with band energies, 4 runs (18 atoms, 60 k-points): from 6 s (bands at 5 k-points) to 14 s (bands at 56 k-points) on 4 vCPUs, summing to 33 s.", "Together these used 8.6 vCPU-minutes."]}}